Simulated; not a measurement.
{"formula": "PbBr2", "space_group": "Pnma", "property": "an insulator's gap by self-consistent GW, with excitons in the screening", "method": {"name": "QSGW with the vertex, starting from the crystal as relaxed in r²SCAN+rVV10", "program": "VASP 6.6.1; our DFT code", "as_run": ["QSGW with the vertex, by VASP on top of our DFT code's G₀W₀, on the structure that r²SCAN+rVV10 relaxed in our DFT code, without spin–orbit coupling or phonons. Starting from HSE06, the levels and orbitals are iterated in both G and the screening, first plainly and then with the attraction between electrons and holes in the screening."], "by_quantity": ["band gap, least direct gap: QSGW with the vertex"], "in_general": "Quasiparticle self-consistent GW, with a vertex that adds the attraction between electrons and holes to its screening, and so removes most of plain QSGW's excess. A like method missed measured gaps by 0.3 eV on average over 101 crystals (Großmann and colleagues, 2025). Spin–orbit coupling and phonons, which both narrow gaps, are left out. Our DFT code calculates the first step and VASP the further cycles. Our own scripts extrapolate the first step in plane waves and k-points, add the cycles' change, corrected for their coarse mesh, and interpolate onto denser bands.", "caveats": ["The vertex's step is from 6 k-points, with 56 filled bands and 29 empty ones. The numerical error is about ±0.29 eV, its largest part from the vertex's bands and cycles."]}, "notes": ["QSGW with the vertex, by VASP on top of our DFT code's G₀W₀, on the structure that r²SCAN+rVV10 relaxed in our DFT code, without spin–orbit coupling or phonons. Starting from HSE06, the levels and orbitals are iterated in both G and the screening, first plainly and then with the attraction between electrons and holes in the screening.", "The attraction between electrons and holes makes the electrons screen more strongly, and that is what narrows the gap."], "structure": {"cell": {"a": 8.004, "b": 4.725, "c": 9.581}, "sites": [["Pb", "4c", 0.2344, 0.25, 0.0895], ["Br", "4c", 0.0172, 0.25, 0.8384], ["Br", "4c", 0.1419, 0.25, 0.4206]], "relaxed_in": "r²SCAN+rVV10", "starting_structure": "a measured one from the Crystallography Open Database"}, "values": {"band_gap_by_QSGW_with_the_vertex_in_eV": 5.24, "least_direct_gap_by_QSGW_with_the_vertex_in_eV": 5.33}, "notes_on_the_results": {"notes": ["Band gap by QSGW with the vertex: 5.24 eV, indirect, from a point near k = (0, 0.33, 0) to a point near k = (0.37, 0, 0.41). The least direct gap is 5.33 eV, at a point near k = (0.37, 0, 0.37). Here k is in the reciprocal axes of the conventional cell.", "Between the two edge states HSE06 gives a gap of 4.03 eV, one step of GW from it gives 4.88, QSGW gives 5.52 and QSGW with the vertex gives 5.24.", "Spin–orbit coupling narrows r²SCAN's gap by 0.67 eV, which isn't included."], "on_the_method": {"uncertainty_of_the_calculation": {"band gap": "0.29 eV"}}}, "run_times": {"this_calculation": ["Our DFT code, G₀W₀@HSE06 quasiparticle energies with their ground state (12 atoms, 8 k-points, 879 bands, 100 eV screening cutoff): 86 min on 4 vCPUs (AMD EPYC).", "Our DFT code, G₀W₀@HSE06 quasiparticle energies with their ground state (12 atoms, 16 k-points, 879 bands, 100 eV screening cutoff): 11 min on 16 vCPUs (AMD EPYC).", "Our DFT code, G₀W₀@r²SCAN quasiparticle energies with their ground state, 3 runs (12 atoms, 2 k-points): from 63 s (879 bands, 100 eV screening cutoff) to 24 min (1,856 bands, 165 eV screening cutoff) on 4 vCPUs (AMD EPYC), summing to 28 min.", "Our DFT code, G₀W₀@r²SCAN quasiparticle energies with their ground state (12 atoms, 2 k-points, 3,561 bands, 260 eV screening cutoff): 35 min on 16 vCPUs (Intel Xeon).", "Our DFT code, r²SCAN+rVV10 single point with band energies, 2 runs (12 atoms, 45 k-points, bands at 2 k-points): 8 to 10 s each on 4 vCPUs.", "Our DFT code, r²SCAN single point, 2 runs (12 atoms): 7 s (45 k-points) and 12 s (108 k-points) on 4 vCPUs (AMD EPYC).", "Our DFT code, r²SCAN single point with band energies, 3 runs (12 atoms, 45 k-points): from 7 s (bands at 56 k-points) to 13 s (bands at 77 k-points) on 16 vCPUs, summing to 29 s.", "Our DFT code, r²SCAN single point with band energies, 2 runs (12 atoms, 45 k-points): 5 s (bands at 4 k-points) and 11 s (bands at 30 k-points) on 4 vCPUs (AMD EPYC).", "Our DFT code, r²SCAN+SOC single point with band energies (12 atoms, 45 k-points, with a search for the band edges over many further k-points): 6.2 min on 16 vCPUs (Intel Xeon)."]}}